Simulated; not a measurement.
{"formula": "Mg4Pt2GaSi", "space_group": "P-6m2", "property": "electric field gradients and quadrupole couplings", "method": {"name": "r²SCAN", "program": "dft", "known_error": "These runs use's own PAW data, which differ from the ground state's."}, "notes": ["The gradients are for atoms at rest. Vzz is the tensor's principal value of largest size. A coupling is the size of eQVzz/h, for the isotope's tabulated quadrupole moment Q (Stone, IAEA, INDC(NDS)-0833, 2021). A site's number counts its element's sites in the structure's order.", "Spin–orbit coupling is left out, which can move the gradients at and beside Pt. In our tests it moved some heavy elements' by next to nothing, and Bi's in Bi₂Se₃ by over half."], "caution": "Some of these results are doubtful; see the notes after them.", "structure": {"cell": {"a": 4.313, "c": 8.58}, "sites": [["Mg", "2g", 0, 0, 0.3313], ["Mg", "2h", "1/3", "2/3", 0.1626], ["Pt", "1a", 0, 0, 0], ["Pt", "1d", "1/3", "2/3", 0.5], ["Ga", "1e", "2/3", "1/3", 0], ["Si", "1f", "2/3", "1/3", 0.5]], "relaxed_in": "r²SCAN", "starting_structure": "a calculated one from the Open Quantum Materials Database"}, "values": {"sites": {"Mg1": {"Vzz_1e21_V_per_m2": -0.72, "asymmetry": 0.0, "isotope": "25Mg", "quadrupole_coupling_size_MHz": 3.45, "highest_NQR_line_MHz": 1.03}, "Mg2": {"Vzz_1e21_V_per_m2": 0.15, "asymmetry": 0.0, "isotope": "25Mg", "quadrupole_coupling_size_MHz": 0.744, "highest_NQR_line_MHz": 0.223}, "Pt1": {"Vzz_1e21_V_per_m2": 1.4, "asymmetry": 0.0, "Vzz_axis": "along c"}, "Pt2": {"Vzz_1e21_V_per_m2": 12.3, "asymmetry": 0.0, "Vzz_axis": "along c"}, "Ga": {"Vzz_1e21_V_per_m2": 16.8, "asymmetry": 0.0, "isotope": "69Ga", "quadrupole_coupling_size_MHz": 69.5, "highest_NQR_line_MHz": 34.7}, "Si": {"Vzz_1e21_V_per_m2": 5.7, "asymmetry": 0.0}}}, "ground_state": {"method": "r²SCAN", "program": "dft", "energy_above_hull_meV_per_atom": 0, "magnetic_order": "none"}, "notes_on_the_results": {"notes": ["At Pt1, a coarser mesh of k-points changes the gradient by 9%.", "By Löwdin's projections in the DFT code, Pt1's d orbitals hold 9.23 electrons, and dxy + dx²−y² − (dxz + dyz)/2 − dz² is −0.05, with z along the axis of Vzz; Pt2's d orbitals hold 9.21 electrons, and dxy + dx²−y² − (dxz + dyz)/2 − dz² is −0.07, with z along the axis of Vzz. These counts move charge from anions to cations, so they compare only between sites with like neighbours, and to about 0.03 electron. A positive imbalance makes Vzz more positive, but uneven p orbitals, which aren't counted, often outweigh it.", "The gradient at Pt1 and Pt2 is what is left of large parts that cancel.", "At Mg1, Mg2, Ga and Si, a coarser mesh of k-points may change the gradient by up to a quarter, or by 0.04 × 10²¹ V/m² where it is small.", "We haven't compared a gradient at Pt1 and Pt2 with measurement, so the known error doesn't cover it."]}, "run_times": {"this_property": ["r²SCAN single point with electric field gradients (8 atoms, 3,610 k-points): 2.0 min on 4 vCPUs (Intel Xeon).", "r²SCAN single point with electric field gradients on a coarser k-mesh as a check (8 atoms, 1,800 k-points): 3.9 min on 4 vCPUs (Intel Xeon).", "r²SCAN single point (8 atoms, 864 k-points): 29 s on 4 vCPUs (AMD EPYC).", "Together these used 25 vCPU-minutes."]}}